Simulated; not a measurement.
{"film": "hydrogenated amorphous silicon nitride (SiN:H) with 20% H", "guest": "Pb", "method": "Plane-wave PAW DFT in our DFT code, at Γ, in fixed periodic cells with one added atom of the guest. Many starts were proposed by a learned potential, and r²SCAN found every structure here, with a cutoff of 330 eV, coarse grids and a held total spin. Energies are single points at those structures, with a free spin and the program's search for lower electronic states, in r²SCAN, r²SCAN+rVV10 and PBEsol at 570 eV, and in HSE06 and DD-PBE0 at 510 eV. (The cutoffs are smooth, and the program's warnings quote their upper ends, 10% higher.) Another method may prefer another site, spin or path than r²SCAN's. DD-PBE0 is PBE0 with 1/ε∞ of exact exchange, here 0.28. A full shell with a wide gap was tested for a magnetic state only in r²SCAN. There is no spin–orbit coupling, and no thermal or zero-point term. A cell's highest filled and lowest empty Kohn–Sham levels are given where they lie at the guest, shifted for its images, which can put them outside the gap.", "cells": "The film is modelled by 5 periodic cells, with no surface, which were chosen from 12 for a low energy and a wide gap. Each was built from chosen groups, with no dangling bond, by Wooten, Winer and Weaire's bond switching on our own rough springs, at a chosen 2.5 g/cm³, so its chemistry is assumed, and a deposited film has more defects. The learned potential PET-MAD-S 1.6 then relaxed each, with or without a brief anneal, and kept whichever of 40 or more local disturbances lowered it, and r²SCAN+rVV10 relaxed it to zero stress. This record uses 4 of them. Once relaxed, the fourth has one twofold N.", "check_against_measurements": "We found no measured energy of solution or charge level to check these against. Ten ions' bonds in silica, two silicate glasses and As₂Se₃ were a mean of 3.7% from those in X-ray absorption, and mostly too long, which missed our mark of 3%. The measured ions have compensating charges nearby, which these lack, and six are in a glass of another composition.", "known_errors": "Cells scatter by a median 0.14 eV, and in 10 trials another seed's first search moved the stablest energy by a mean of 0.15 eV (each about 6% of a typical one), and at worst by 0.65 eV. In cells four times as large, 9 energies at charge +1 moved by a mean of 0.02 eV (about 1%), 16 at +2 by 0.10 eV (2%), and 10 at higher charges by 0.25 eV (5%), and at worst by 0.53 eV. About a tenth of charged sites have a potential that is centred away from the guest, and can be further off. VASP's r²SCAN, at the same structures, differed from 21 energies of solution by a mean of 0.04 eV (1.5%). A search twice as hard found a site over 0.1 eV lower for 16 of 81 charges, and ended that much higher for 3. Real films have rarer and deeper sites, and other defects, than a few small cells do, and their density may differ.", "film_alone": {"atoms_in_a_cell": {"Si": 44, "N": 62, "H": 26}, "density_g_per_cm3": 2.55, "r²SCAN_permittivity_at_Γ_as_a_median_of_three_cells": {"static": 6.71, "optical": 3.53}, "gap_at_Γ_eV": {"r²SCAN": 4.3, "r²SCAN+rVV10": 4.19, "PBEsol": 3.71, "HSE06": 5.17, "DD-PBE0": 6.19}, "flaws_summed_over_these_cells": {"N with 4 bonds": 1, "N with 2 bonds": 1}}, "definitions": "An energy of solution is that of moving one atom from its own crystal (fcc Pb, relaxed in each semilocal method on a dense mesh), or from the vacuum, to the lowest site found in a cell. Any electrons go to or from the middle of that method's gap. A real contact sets another Fermi level, and each eV higher adds the charge × 1 eV, so a negative energy needn't mean that the metal dissolves. A charge is the whole cell's, and needn't be the guest's oxidation state. Its images are corrected by Kumagai and Oba's scheme. Charges from 0 to +4 were tried. A learned potential relaxed over 100 starts in a cell, in its voids and its bonds, and at each charge r²SCAN relaxed the lowest few and some others. In cell 4 r²SCAN also started from low sites found there for Ba. The guest replaces no atom, so a slow reaction with the film could end lower. A charge has values only if r²SCAN leaves no loose electron, hole or spin in the film in at least half of the cells, though the film's own bonds may take up or give a pair of electrons. A level under 0 or over the gap lies in a band. Two of the film's atoms count as bonded up to 0.33 Å over their covalent radii's sum, unless both are Si, Ge, B or P and they share two or more N, O or C neighbours. A bond is listed as broken or made only if their distance also changes by over 0.5 Å, and a metal's contacts with metals, Si or Ge aren't listed.", "stablest_charge_at_mid-gap": {"r²SCAN": "0", "r²SCAN+rVV10": "0", "PBEsol": "0", "HSE06": "0", "DD-PBE0": "0"}, "its_mean_energy_of_solution_eV": {"from_its_crystal": {"r²SCAN": 1.09, "r²SCAN+rVV10": 0.9, "PBEsol": 1.23}, "from_the_free_atom": {"r²SCAN": -1.72, "r²SCAN+rVV10": -2.2, "PBEsol": -2.12, "HSE06": -1.32, "DD-PBE0": -1.31}}, "references'_moments_μB": {"the_free_atom": 2.0}, "mean_charge_levels_over_the_valence_edge_eV": {"r²SCAN": {"+4/+2": -0.4, "+2/0": 1.52}, "r²SCAN+rVV10": {"+4/+2": -0.41, "+2/0": 1.53}, "PBEsol": {"+4/+2": -0.43, "+2/0": 1.39}, "HSE06": {"+4/+2": 0.29, "+2/0": 2.21}, "DD-PBE0": {"+4/+2": 0.83, "+2/0": 2.75}}, "methods_agree_on": {"the_stablest_charge": true, "the_sign_from_its_crystal": true, "the_sign_from_the_free_atom": true}, "by_charge": {"0": {"mean_from_its_crystal_eV": {"r²SCAN": 1.09, "r²SCAN+rVV10": 0.9, "PBEsol": 1.23}, "mean_from_the_free_atom_eV": {"r²SCAN": -1.72, "r²SCAN+rVV10": -2.2, "PBEsol": -2.12, "HSE06": -1.32, "DD-PBE0": -1.31}, "r²SCAN_lowest_sites": {"cell 1": {"from_its_crystal_eV": 0.77, "film's_bonds_changed": {"broken": {"Si–N": 1, "N–H": 1}, "made": {"Si–H": 1}}, "neighbours_Å": "N 2.43, N 2.49, N 2.70", "guest's_Bader_charge_e": 1.26, "cell's_moment_μB": 0, "lowest_empty_level": {"over_the_film's_valence_edge_eV": 3.22, "share_on_the_guest": 0.46}, "atoms_within_3.6_Å_of_the_guest_xyz": "N -1.83 -0.61 -1.47; N -0.61 -2.32 0.66; N -1.60 -0.17 2.17; H -0.86 -2.63 -0.27; N 0.97 1.51 2.23; H -0.45 2.31 -1.74; N -0.16 1.62 -2.44; Si -2.00 -1.74 1.52; N 2.48 1.80 0.13; H 2.94 0.13 -1.18; Si -1.56 0.54 -2.72; N -1.58 2.45 1.51; N 2.14 -2.40 1.30; Si -2.65 1.21 1.91; Si 2.62 1.46 1.86; Si -0.01 2.88 2.07; H 0.85 1.24 3.22"}, "cell 2": {"from_its_crystal_eV": 1.93, "film's_bonds_changed": {"broken": {"N–H": 1}, "made": {"Si–H": 1}}, "neighbours_Å": "N 2.28, N 2.62", "guest's_Bader_charge_e": 1.26, "cell's_moment_μB": 0, "atoms_within_3.6_Å_of_the_guest_xyz": "N -1.22 -1.14 1.56; H 2.09 1.11 0.78; N -1.90 0.76 -1.64; H -1.81 1.69 -1.20; N 0.38 -2.45 -1.50; H 0.26 0.64 2.85; H 0.66 2.81 0.94; H -0.62 -2.52 -1.70; N 0.96 -2.64 1.68; H 2.66 -0.77 1.76; Si 0.81 -3.19 0.04; Si -0.38 -2.19 2.59; H 1.75 -0.49 -2.93; N 3.20 -0.91 0.91; N -3.44 0.08 0.70; Si -2.87 -1.42 1.49; N -0.05 3.51 0.74"}, "cell 3": {"from_its_crystal_eV": 2.06, "film's_bonds_changed": {"broken": {"Si–N": 2}, "made": {"Si–Si": 1}}, "neighbours_Å": "N 2.21, N 2.42, N 2.70", "cell's_moment_μB": 0, "atoms_within_3.6_Å_of_the_guest_xyz": "N 1.81 0.55 1.16; N -0.47 2.25 -0.77; H -1.29 -1.17 -2.04; N -1.42 1.63 1.61; H 1.66 0.47 2.15; H -2.35 -0.98 1.08; N 2.22 -0.99 -1.63; N 0.82 1.08 -2.64; N -2.23 -0.88 -1.81; H -0.33 -2.98 -0.51; Si -0.65 3.01 0.71; H -1.21 1.62 2.61; N -2.58 -1.93 0.84; Si 2.42 0.62 -2.27; Si 0.37 2.69 -2.13; Si 3.35 0.95 0.67; H 1.21 -2.89 1.68"}, "cell 4": {"from_its_crystal_eV": -0.41, "film's_bonds_changed": {"broken": {"Si–N": 3, "N–H": 1}, "made": {"Si–N": 3, "Si–H": 1}}, "neighbours_Å": "N 2.29, N 2.54, N 2.62", "guest's_Bader_charge_e": 1.25, "cell's_moment_μB": 0, "atoms_within_3.6_Å_of_the_guest_xyz": "N 2.17 0.73 0.12; H 0.30 0.10 -2.36; H 1.47 -1.48 -1.19; N 1.23 -0.43 2.18; N -0.91 -2.28 0.93; H -1.65 -2.23 0.23; N 0.82 2.49 -1.42; H -2.06 1.78 1.36; Si 2.67 0.51 1.70; N -1.62 -0.30 2.76; Si 2.26 2.26 -0.45; Si 0.49 1.52 -2.81; Si -0.01 0.26 3.24; H -0.07 1.72 3.04; Si 1.55 -2.10 2.47"}}}, "+1": {"mean_from_its_crystal_eV": {"r²SCAN": 2.07, "r²SCAN+rVV10": 1.8, "PBEsol": 2.03}, "mean_from_the_free_atom_eV": {"r²SCAN": -0.74, "r²SCAN+rVV10": -1.3, "PBEsol": -1.32, "HSE06": -0.61, "DD-PBE0": -0.63}, "r²SCAN_lowest_sites": {"cell 1": {"from_its_crystal_eV": 2.32, "charge_correction_in_that_eV": 0.25, "film's_bonds_changed": "none", "neighbours_Å": "N 2.64", "guest's_Bader_charge_e": 0.77, "cell's_moment_μB": 1.0, "guest's_Hirshfeld_moment_μB": 0.63, "atoms_within_3.6_Å_of_the_guest_xyz": "H 1.99 0.46 1.27; H -2.03 -1.52 0.41; N 0.58 -2.56 0.25; H 0.93 0.47 -2.60; N -1.09 2.58 0.10; H -0.29 -2.79 0.72; H -2.82 0.57 0.84; N -1.77 1.20 -2.18; H -0.37 3.10 -0.38; Si -2.44 2.13 -0.86; Si 3.14 -0.50 1.22; H -1.14 1.31 2.93; N -3.32 1.03 0.10; H 2.77 1.51 -1.55; N 3.42 -0.89 -0.45; H 0.46 -1.37 3.27"}, "cell 2": {"from_its_crystal_eV": 2.39, "charge_correction_in_that_eV": 0.24, "film's_bonds_changed": "none", "neighbours_Å": "N 2.64, N 2.67, N 2.70", "guest's_Bader_charge_e": 0.77, "cell's_moment_μB": 1.0, "guest's_Hirshfeld_moment_μB": 0.51, "highest_filled_level": {"over_the_film's_valence_edge_eV": 2.21, "share_on_the_guest": 0.45}, "atoms_within_3.6_Å_of_the_guest_xyz": "H 1.60 0.36 -2.04; N -2.49 -0.85 -0.25; N 0.83 2.47 -0.61; N -0.95 -1.88 1.69; N -2.30 1.74 0.15; N 2.51 0.86 1.32; N 2.28 -1.40 -1.39; Si 1.64 2.34 0.98; N 1.95 -1.89 1.54; Si -3.02 0.36 0.87; N 1.42 0.99 -2.81; Si -2.35 -2.30 0.67; H 0.69 2.63 2.06; N -2.32 0.57 -2.46; Si 0.51 -2.76 2.09; N -2.43 0.27 2.52; H 3.33 0.93 0.69; Si -2.77 -1.00 -1.96"}, "cell 3": {"from_its_crystal_eV": 2.37, "charge_correction_in_that_eV": 0.26, "film's_bonds_changed": "none", "neighbours_Å": "N 2.62, N 2.70, Si 2.84", "guest's_Bader_charge_e": 1.03, "cell's_moment_μB": 1.0, "guest's_Hirshfeld_moment_μB": 0.3, "lowest_empty_level": {"over_the_film's_valence_edge_eV": 2.18, "share_on_the_guest": 0.29}, "atoms_within_3.6_Å_of_the_guest_xyz": "H 0.87 -0.25 -2.31; N -1.54 -1.08 1.82; N 1.89 0.00 1.93; H 0.61 2.06 -1.67; Si -1.15 -2.16 -1.43; N -2.51 -1.21 -0.59; N 2.81 0.12 -0.82; N -0.63 1.43 2.48; Si -2.03 0.48 2.21; N -2.76 1.01 0.78; Si 0.96 1.13 -2.77; N 2.04 -2.38 0.29; Si 2.92 0.93 0.75; Si -3.07 0.39 -0.79; H 2.23 2.23 0.64; H -1.09 -1.59 2.58; N -2.22 1.35 -2.01; Si 0.83 0.69 3.19; N -1.37 -1.30 -2.94; Si 2.35 -1.76 1.90; Si -2.89 -1.87 0.96; Si 3.04 -1.62 -0.97; N -1.62 3.20 -0.26"}, "cell 4": {"from_its_crystal_eV": 1.19, "charge_correction_in_that_eV": 0.24, "film's_bonds_changed": {"broken": {"Si–N": 3}, "made": {"Si–N": 2}}, "neighbours_Å": "N 2.30, H 2.34, N 2.54, N 2.62", "guest's_Bader_charge_e": 1.25, "cell's_moment_μB": 1.0, "guest's_Hirshfeld_moment_μB": 0.03, "atoms_within_3.6_Å_of_the_guest_xyz": "N 2.17 0.76 0.16; H 1.42 -1.44 -1.18; H -0.02 0.26 -2.46; N 1.20 -0.39 2.20; N -0.95 -2.25 0.95; H -1.70 -2.21 0.26; N 0.76 2.50 -1.33; H -2.10 1.84 1.43; Si 2.22 2.29 -0.40; Si 2.65 0.54 1.75; N -1.66 -0.25 2.78; Si -0.05 0.31 3.25; Si 0.45 1.64 -2.82; H -0.12 1.76 3.05; Si 1.52 -2.05 2.51; N 1.51 -3.06 1.13"}}}, "+2": {"mean_from_its_crystal_eV": {"r²SCAN": 2.34, "r²SCAN+rVV10": 2.03, "PBEsol": 2.15}, "mean_from_the_free_atom_eV": {"r²SCAN": -0.48, "r²SCAN+rVV10": -1.07, "PBEsol": -1.19, "HSE06": -0.57, "DD-PBE0": -0.62}, "r²SCAN_lowest_sites": {"cell 1": {"from_its_crystal_eV": 2.89, "charge_correction_in_that_eV": 0.98, "film's_bonds_changed": "none", "neighbours_Å": "N 2.50, N 2.66, N 2.76", "guest's_Bader_charge_e": 1.34, "cell's_moment_μB": 0, "lowest_empty_level": {"over_the_film's_valence_edge_eV": 2.18, "share_on_the_guest": 0.47}, "atoms_within_3.6_Å_of_the_guest_xyz": "N -1.83 1.34 1.05; N 2.37 -0.99 0.72; H -1.38 1.18 1.95; N -1.30 -0.71 -2.33; N 0.15 -1.64 2.27; N 0.07 2.81 -0.01; H 2.50 -1.48 -0.17; H -2.20 -0.86 -1.89; H 2.40 1.25 -1.37; H -1.80 -2.52 0.94; Si 1.78 -2.08 1.89; N 2.40 2.11 1.13; Si -1.59 2.99 0.56; N 0.35 1.78 -2.93; Si -1.23 0.92 -3.09; Si 0.65 3.07 -1.65; Si 1.01 3.05 1.50"}, "cell 2": {"from_its_crystal_eV": 2.3, "charge_correction_in_that_eV": 0.95, "film's_bonds_changed": "none", "neighbours_Å": "N 2.55, N 2.63, N 2.71, N 2.76", "guest's_Bader_charge_e": 1.31, "cell's_moment_μB": 0, "lowest_empty_level": {"over_the_film's_valence_edge_eV": 2.65, "share_on_the_guest": 0.46}, "atoms_within_3.6_Å_of_the_guest_xyz": "N 0.64 2.47 -0.03; N 2.07 -1.42 -0.79; N 1.25 0.99 -2.20; N -2.62 -0.84 0.29; H 2.15 0.62 -1.92; N 2.20 0.80 1.80; N -2.42 1.75 0.73; N -1.06 -1.82 2.24; N -2.40 0.57 -1.87; H 2.86 -0.87 -1.12; Si 1.48 2.37 1.55; H 2.99 0.82 1.13; Si 1.21 -2.30 -2.07; N 0.23 -3.24 -0.99; Si -2.94 -1.00 -1.40; N 1.83 -1.93 2.13; Si 1.30 2.66 -1.76; Si -3.13 0.36 1.44; Si -2.72 2.00 -0.99; N 0.21 -1.39 -3.26; Si -2.48 -2.27 1.23; Si 2.72 -2.23 0.67"}, "cell 3": {"from_its_crystal_eV": 2.73, "charge_correction_in_that_eV": 1.03, "film's_bonds_changed": "none", "neighbours_Å": "H 2.30, N 2.52, N 2.53, N 2.63", "guest's_Bader_charge_e": 1.27, "cell's_moment_μB": 0, "atoms_within_3.6_Å_of_the_guest_xyz": "H 0.82 1.12 -1.84; N -0.46 0.35 2.46; N -1.43 2.08 -0.25; N -2.52 -0.10 0.77; H 0.93 -1.26 -2.16; H 2.40 1.13 0.64; N -1.99 0.24 -1.99; Si -1.85 -0.66 2.25; N 2.08 -1.07 1.94; Si 1.14 0.02 -2.83; Si -2.86 -0.76 -0.79; H -1.05 2.98 0.01; Si 3.09 -0.20 0.75; N -2.14 -2.31 -0.55; N -1.36 -2.22 1.90; N 2.97 -0.96 -0.83; Si -2.79 1.57 0.81; Si 1.03 -0.41 3.19; Si -2.06 2.13 -1.89"}, "cell 4": {"from_its_crystal_eV": 1.44, "charge_correction_in_that_eV": 0.83, "film's_bonds_changed": {"broken": {"Si–N": 3, "N–H": 1}, "made": {"Si–N": 2, "N–H": 1}}, "neighbours_Å": "H 2.25, N 2.29, N 2.51, N 2.56", "guest's_Bader_charge_e": 1.25, "cell's_moment_μB": 0, "lowest_empty_level": {"over_the_film's_valence_edge_eV": 1.99, "share_on_the_guest": 0.34}, "atoms_within_3.6_Å_of_the_guest_xyz": "H 1.34 -1.26 -1.30; N 2.09 0.91 0.24; N 1.07 -0.22 2.26; N -1.07 -2.09 1.04; H -1.83 -2.06 0.36; N 0.73 2.68 -1.28; Si 2.54 0.70 1.83; Si 2.17 2.44 -0.30; H -2.22 2.00 1.52; Si -0.16 0.49 3.33; N -1.76 -0.09 2.88; N 1.40 -2.85 1.19; Si 0.55 2.01 -2.81; Si 1.41 -1.88 2.59; Si -0.12 -3.48 0.78"}}}, "+3": {"mean_from_its_crystal_eV": {"r²SCAN": 4.93, "r²SCAN+rVV10": 4.58, "PBEsol": 4.55}, "mean_from_the_free_atom_eV": {"r²SCAN": 2.11, "r²SCAN+rVV10": 1.48, "PBEsol": 1.21, "HSE06": 1.91, "DD-PBE0": 1.86}, "r²SCAN_lowest_sites": {"cell 1": {"from_its_crystal_eV": 5.64, "charge_correction_in_that_eV": 1.8, "film's_bonds_changed": {"broken": {"Si–H": 1}, "made": {"Si–N": 1, "N–H": 1}}, "neighbours_Å": "N 2.67", "guest's_Bader_charge_e": 0.79, "cell's_moment_μB": 1.0, "guest's_Hirshfeld_moment_μB": 0.61, "atoms_within_3.6_Å_of_the_guest_xyz": "H 2.00 0.44 1.46; H -2.01 -1.52 0.53; N 0.61 -2.57 0.37; H 1.01 0.44 -2.51; N -1.03 2.58 0.20; N -1.68 1.18 -2.05; H -0.27 -2.77 0.84; H -2.73 0.54 0.91; H -0.33 3.12 -0.29; Si -2.39 2.13 -0.75; N -3.27 1.03 0.21; Si 3.13 -0.54 1.36; H -1.09 1.28 3.03; H 2.81 1.51 -1.41; N 3.45 -0.89 -0.31; N 1.02 1.16 -3.23"}, "cell 2": {"from_its_crystal_eV": 5.28, "charge_correction_in_that_eV": 1.8, "film's_bonds_changed": "none", "neighbours_Å": "N 2.56, N 2.61, N 2.75, N 2.77", "guest's_Bader_charge_e": 1.33, "cell's_moment_μB": 1.0, "atoms_within_3.6_Å_of_the_guest_xyz": "N 0.63 2.48 -0.07; N 2.06 -1.40 -0.79; N 1.25 1.00 -2.23; N -2.63 -0.82 0.26; N 2.19 0.80 1.73; H 2.15 0.64 -1.95; N -1.08 -1.81 2.20; N -2.43 1.77 0.70; N -2.41 0.58 -1.90; H 2.84 -0.85 -1.11; Si 1.47 2.38 1.51; H 2.97 0.82 1.06; Si 1.20 -2.29 -2.07; N 1.82 -1.92 2.13; N 0.22 -3.24 -1.00; Si -2.95 -0.99 -1.43; Si -3.14 0.38 1.41; Si 1.29 2.67 -1.79; Si -2.72 2.01 -1.02; N 0.22 -1.39 -3.26; Si -2.49 -2.25 1.19; Si 2.72 -2.22 0.66"}, "cell 3": {"from_its_crystal_eV": 4.34, "charge_correction_in_that_eV": 1.56, "film's_bonds_changed": {"broken": {"Si–N": 2, "Si–H": 1}, "made": {"Si–N": 3, "N–H": 1}}, "neighbours_Å": "Si 2.74, N 2.75, N 2.75", "guest's_Bader_charge_e": 0.98, "cell's_moment_μB": 1.0, "guest's_Hirshfeld_moment_μB": 0.34, "lowest_empty_level": {"over_the_film's_valence_edge_eV": 1.16, "share_on_the_guest": 0.3}, "atoms_within_3.6_Å_of_the_guest_xyz": "Si -1.06 -2.16 -1.31; N -1.54 -1.08 2.00; N -1.96 0.94 -1.68; N 1.91 0.08 2.03; N 2.70 0.23 -0.77; N -2.53 -1.30 -0.39; H 0.55 2.49 -1.43; N -0.60 1.45 2.55; H -0.97 2.89 0.12; N 2.18 -2.19 0.37; H -1.92 1.96 -1.50; Si 2.85 1.02 0.82; Si -2.01 0.48 2.37; Si -3.09 0.27 -0.58; N -2.87 0.95 0.98; H 2.17 2.33 0.74; N -1.19 -1.31 -2.82; H -1.09 -1.58 2.76; Si 0.85 0.73 3.27; Si 2.41 -1.64 2.00; Si 3.09 -1.47 -0.92; Si -1.53 0.33 -3.18; N 0.46 -3.14 -1.59"}, "cell 4": {"from_its_crystal_eV": 4.44, "charge_correction_in_that_eV": 1.87, "film's_bonds_changed": {"broken": {"Si–N": 3, "N–H": 1}, "made": {"Si–N": 3, "N–H": 1}}, "neighbours_Å": "H 2.24, N 2.27, N 2.52, N 2.66", "guest's_Bader_charge_e": 1.27, "cell's_moment_μB": 1.0, "atoms_within_3.6_Å_of_the_guest_xyz": "H 1.31 -1.22 -1.35; N 2.07 0.92 0.26; N 0.99 -0.10 2.32; N -1.26 -2.08 1.06; H -1.99 -1.99 0.36; N 0.66 2.68 -1.25; N 1.25 -2.63 1.14; Si 2.49 0.75 1.86; Si 2.11 2.46 -0.28; Si 1.30 -1.77 2.61; H -2.31 2.01 1.51; Si -0.21 0.62 3.41; N -1.81 -0.01 2.96; Si 0.48 2.02 -2.79; Si -0.22 -3.42 0.78"}}}, "+4": {"mean_from_its_crystal_eV": {"r²SCAN": 7.44, "r²SCAN+rVV10": 7.04, "PBEsol": 6.73}, "mean_from_the_free_atom_eV": {"r²SCAN": 4.62, "r²SCAN+rVV10": 3.94, "PBEsol": 3.38, "HSE06": 4.01, "DD-PBE0": 3.92}, "r²SCAN_lowest_sites": {"cell 1": {"from_its_crystal_eV": 7.24, "charge_correction_in_that_eV": 3.31, "film's_bonds_changed": {"broken": {"Si–H": 1}, "made": {"Si–N": 1, "N–H": 1}}, "neighbours_Å": "H 2.21, N 2.52, N 2.59, N 2.66", "guest's_Bader_charge_e": 1.33, "cell's_moment_μB": 0, "lowest_empty_level": {"over_the_film's_valence_edge_eV": 0.94, "share_on_the_guest": 0.44}, "atoms_within_3.6_Å_of_the_guest_xyz": "H -1.35 -1.60 0.72; N -1.01 1.22 -1.96; N -2.41 0.93 0.20; N -0.38 2.61 0.31; N 1.23 -2.56 0.52; Si -1.72 2.26 -0.71; H -2.46 1.06 1.20; H 0.37 -2.81 1.00; H 1.46 0.27 -2.66; H 2.60 0.48 1.60; H 0.39 3.12 -0.12; N -0.05 -2.81 -2.03; H -0.46 1.31 3.21"}, "cell 2": {"from_its_crystal_eV": 8.15, "charge_correction_in_that_eV": 3.61, "film's_bonds_changed": {"broken": {"Si–H": 1}, "made": {"Si–N": 1, "N–H": 1}}, "neighbours_Å": "N 2.42, N 2.71, N 2.74, N 2.75", "guest's_Bader_charge_e": 1.27, "cell's_moment_μB": 0, "lowest_empty_level": {"over_the_film's_valence_edge_eV": 0.93, "share_on_the_guest": 0.44}, "atoms_within_3.6_Å_of_the_guest_xyz": "N -1.46 1.93 0.01; H 1.80 -1.48 1.27; N -0.58 0.25 2.63; N -2.62 -0.63 -0.47; N -1.18 0.50 -2.43; N 2.76 0.96 0.40; Si -1.27 2.15 -1.84; H 2.42 1.92 0.38; Si -2.99 0.92 0.32; N 2.10 -1.12 2.18; N -2.07 -1.99 1.82; Si -2.63 -0.50 -2.21; H 0.21 -3.45 0.33; Si 0.58 -0.96 3.29; Si -2.17 -0.48 2.71"}, "cell 3": {"from_its_crystal_eV": 6.0, "charge_correction_in_that_eV": 3.01, "film's_bonds_changed": {"broken": {"Si–N": 2, "Si–H": 1}, "made": {"Si–N": 3, "N–H": 1}}, "neighbours_Å": "N 2.66, N 2.67, N 2.72", "guest's_Bader_charge_e": 1.28, "cell's_moment_μB": 0, "atoms_within_3.6_Å_of_the_guest_xyz": "N 1.90 0.10 1.86; N -1.54 -1.10 1.89; N -2.33 -1.30 -0.53; N -0.59 1.44 2.34; N -1.94 0.94 -1.87; N 2.68 0.25 -0.93; H 0.51 2.45 -1.60; N 2.11 -2.15 0.21; Si -1.22 -2.26 -1.60; Si -2.02 0.48 2.22; N -2.83 0.92 0.79; Si 2.88 1.03 0.65; H -0.96 2.98 -0.02; Si -3.04 0.24 -0.78; H -1.91 1.96 -1.67; H 2.18 2.34 0.58; H -1.12 -1.58 2.68; Si 0.86 0.75 3.12; Si 2.40 -1.63 1.84; N 0.38 -3.00 -1.72; N -1.27 -1.32 -3.03; Si 3.06 -1.45 -1.08; Si -2.92 -1.83 1.03"}, "cell 4": {"from_its_crystal_eV": 8.36, "charge_correction_in_that_eV": 3.57, "film's_bonds_changed": {"broken": {"Si–H": 1}, "made": {"N–H": 1}}, "neighbours_Å": "N 2.32, N 2.65", "guest's_Bader_charge_e": 1.33, "cell's_moment_μB": 0, "atoms_within_3.6_Å_of_the_guest_xyz": "N 1.50 -1.23 -1.27; N 0.08 -2.37 1.18; N 0.30 2.31 -1.63; N 2.78 0.00 0.94; H -0.05 1.76 -2.42; H -0.90 -2.66 1.13; N -2.94 0.69 -0.63; Si 2.89 -1.31 -0.25; N -1.39 2.80 0.68; H -1.66 0.22 -2.88; Si 0.20 -1.73 2.84; N 1.37 -0.45 3.08; H -3.40 -0.15 -0.30; Si -2.89 1.87 0.69; N -1.39 -1.03 3.09; N -0.61 1.60 3.11; Si -1.07 3.25 -1.02"}}}}, "doubts": ["Some of these results are doubtful; see the notes after them."], "notes_on_the_results": {"doubts": ["No lower charge than the stablest was tried.", "At charge +2 in cell 4, the guest binds to or undoes a flaw of the cell's own (N with 2 bonds), which may hold some of the charge, and may be rarer in a real film.", "At charge +2, the cells' sites rank quite differently in PBEsol than in r²SCAN, so the mean there is probably too high, and its levels unsure.", "At charge +3 in cell 2, in r²SCAN, r²SCAN+rVV10, PBEsol, HSE06 and DD-PBE0, a hole lies in the film, or in a new bond between its anions.", "At charge +3 in cell 4, in r²SCAN, r²SCAN+rVV10, PBEsol, HSE06 and DD-PBE0, a hole lies in the film, or in a new bond between its anions.", "At charge +3 in cell 4, the guest binds to or undoes a flaw of the cell's own (N with 2 bonds), which may hold some of the charge, and may be rarer in a real film.", "At charge +3, the cells' sites rank quite differently in PBEsol, HSE06 and DD-PBE0 than in r²SCAN, so the mean there is probably too high, and its levels unsure.", "At charge +4 in cell 4, the guest binds to or undoes a flaw of the cell's own (N with 2 bonds), which may hold some of the charge, and may be rarer in a real film."]}, "run_times": ["the guest's starting places, by geometry alone, 4 runs: 27 to 53 s each on 4 vCPUs (Intel Xeon).", "relaxations with a learned potential, and not DFT, 40 runs (133 atoms): 5 to 35 s each on one shared H100.", "relaxations at each charge, in r²SCAN at the searches' cutoff, in our DFT code, 4 runs (133 atoms): 1,155 to 6,855 s each on 8 vCPUs (AMD EPYC, AMD EPYC 9755, Intel Xeon).", "relaxations at each charge, in r²SCAN at the searches' cutoff, in our DFT code, 8 runs (133 atoms): 88 to 1,052 s each on 4 vCPUs (AMD EPYC 9755, AMD EPYC 9845, Intel Xeon).", "single points in r²SCAN, then r²SCAN+rVV10, then PBEsol, with the search for lower states, in our DFT code, 24 runs (132 to 133 atoms): 40 to 1,991 s each on 8 vCPUs (AMD EPYC, AMD EPYC 9755, Intel Xeon).", "single points in HSE06, then DD-PBE0, with the search for lower states, in our DFT code, 4 runs (132 atoms): 13 to 18 s each on one H200.", "relaxations of the film with the guest taken out, in r²SCAN at the searches' cutoff, in our DFT code, 8 runs (132 atoms): 140 to 1,076 s each on 4 vCPUs (AMD EPYC 9755, Intel Xeon).", "single points in r²SCAN, with the search for lower states, in our DFT code, 8 runs (132 atoms): 39 to 406 s each on 8 vCPUs (AMD EPYC, AMD EPYC 9755, Intel Xeon).", "single points in HSE06, then DD-PBE0, with the search for lower states, in our DFT code, 20 runs (133 atoms): 14 to 36 s each on one H100.", "the free atom in r²SCAN, in our DFT code (1 atoms): 520 s on 8 vCPUs (AMD EPYC).", "the free atom in r²SCAN+rVV10, in our DFT code (1 atoms): 533 s on 8 vCPUs (AMD EPYC).", "the free atom in PBEsol, in our DFT code (1 atoms): 472 s on 8 vCPUs (AMD EPYC).", "the free atom in HSE06, in our DFT code (1 atoms): 110 s on 8 vCPUs (AMD EPYC).", "the free atom in DD-PBE0, in our DFT code (1 atoms): 108 s on 8 vCPUs (Intel Xeon).", "the guest's own crystal, relaxed in r²SCAN, in our DFT code (1 atoms): 16 s on 8 vCPUs (AMD EPYC).", "the guest's own crystal, relaxed in r²SCAN+rVV10, in our DFT code (1 atoms): 16 s on 8 vCPUs (AMD EPYC).", "the guest's own crystal, relaxed in PBEsol, in our DFT code (1 atoms): 12 s on 8 vCPUs (AMD EPYC)."]}